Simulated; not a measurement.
{"material": "Si₀.₉₃₇₅Ge₀.₀₆₂₅/Si₀.₇₅Ge₀.₂₅ on Ge(001)", "family": "junctions of silicon, germanium and tin", "design": {"substrate": "Ge", "face": "001", "first": "Si0.9375Ge0.0625", "second": "Si0.75Ge0.25"}, "junction": "Si₀.₉₃₇₅Ge₀.₀₆₂₅/Si₀.₇₅Ge₀.₂₅ on Ge(001)", "substrate": "Ge", "face": "001", "method": "VASP. Each layer is strained to the substrate's lattice and relaxed in r²SCAN+rVV10. Its band edges are HSE06's, plus the shift that spin–orbit coupling gives the valence edge in r²SCAN. A superlattice of the two, relaxed in r²SCAN, lines them up. An alloy's conduction edge is the centre of its lowest unfolded valley. Its valence edge comes from the centre of its cell's three top levels, split again by the standard three-band formula, with its parents' calculated splitting under this strain and the cell's own strength of spin–orbit coupling.", "check_against_measurements": {"summary": "Against 19 measured junctions on (001), the barrier for holes missed by 0.10 eV on average, which passed narrowly. Most were measured by only one laboratory each, 17 have pure silicon as one side, and only three differ in tin, by up to 10%. The four barriers for electrons all join silicon to alloys with at most 35% germanium, so those in germanium-rich or tin alloys are unchecked, as are junctions of germanium with its tin alloys, the (110) face and the gaps.", "properties": {"barrier for holes": {"bar": "met", "least_change_taken_as_resolved": "0.2 eV"}, "barrier for electrons": {"bar": "missed, with only four measured junctions against the six needed, though those were 0.05 eV off on average", "least_change_taken_as_resolved": "0.2 eV"}}}, "limits": "The atoms are at rest and the interfaces abrupt. Each layer is taken as coherent and uniform, whether or not it could be grown so. This method's gaps are mostly too small, by up to about 0.3 eV in cubic III–V compounds, 0.5 in cubic II–VI ones and 0.9 in ZnO, so it can close a narrow gap that is really open. Against the centre of the top levels in cells of 256 atoms, in r²SCAN without spin–orbit coupling, an alloy's valence edge was mostly within 0.04 eV, but up to 0.12 too low in alloys of very unlike anions, whose highest, partly localised level lay up to 0.18 above it. The small cell also mixes the valleys, so the conduction edge can lie 0.3 eV above the cell's lowest level, and is then uncertain by about 0.1.", "definition": "A barrier is the step in energy that a carrier meets in passing from the first layer into the second, as the mean of the superlattice's two interfaces. For electrons it is the second layer's conduction edge less the first's, and for holes the first layer's valence edge less the second's.", "barriers_eV": {"HSE06": {"electrons": 0.151, "holes": -0.078}, "HSE06 with spin–orbit coupling": {"electrons": 0.151, "holes": -0.083}}, "alignment_as_calculated": "of type II, with electrons in the first layer and holes in the second, whose edges lie 0.39 eV apart, though its smaller barrier is near enough to zero for the method's error to change the type", "first_layer": {"material": "Si0.9375Ge0.0625", "cell": "one special quasirandom structure of 32 atoms", "unstrained_a_by_Vegards_law_A": 5.445, "mean_strain_in_plane_percent": 3.76, "strain_along_growth_axis_percent": -2.94, "mean_tensile_stress_in_plane_GPa": 6.2, "mean_bond_lengths_A": {"Si–Ge": 2.425, "Si–Si": 2.391}, "band_gap_eV": {"HSE06": 0.47, "HSE06 with spin–orbit coupling": 0.468}, "HSE06_valleys_above_conduction_edge_eV": {"Δ": [0.62, 0.61, 0.0], "X": [0.72, 0.72, 0.19], "L": [1.04, 1.04, 1.04, 1.04], "Γ": [2.32]}, "splitting_of_top_two_valence_bands_from_its_parents_under_this_strain_eV": 0.454, "small_cells_own_highest_level_above_the_valence_edge_eV": -0.012, "structure_before_relaxing": {"cell_A": [[7.99, 0.0, 0.0], [0.0, 7.99, 0.0], [0.0, 0.0, 10.518]], "symbols": ["Si", "Si", "Si", "Si", "Si", "Si", "Si", "Si", "Si", "Si", "Si", "Si", "Si", "Si", "Si", "Si", "Si", "Si", "Si", "Si", "Si", "Ge", "Si", "Si", "Si", "Si", "Si", "Si", "Si", "Si", "Si", "Ge"], "positions_A": [[0.0, 0.0, 0.657], [1.998, 0.0, 1.972], [1.998, 1.998, 3.287], [0.0, 1.998, 4.602], [0.0, 0.0, 5.916], [1.998, 0.0, 7.231], [1.998, 1.998, 8.546], [0.0, 1.998, 9.861], [0.0, 3.995, 0.657], [1.998, 3.995, 1.972], [1.998, 5.993, 3.287], [0.0, 5.993, 4.602], [0.0, 3.995, 5.916], [1.998, 3.995, 7.231], [1.998, 5.993, 8.546], [0.0, 5.993, 9.861], [3.995, 0.0, 0.657], [5.993, 0.0, 1.972], [5.993, 1.998, 3.287], [3.995, 1.998, 4.602], [3.995, 0.0, 5.916], [5.993, 0.0, 7.231], [5.993, 1.998, 8.546], [3.995, 1.998, 9.861], [3.995, 3.995, 0.657], [5.993, 3.995, 1.972], [5.993, 5.993, 3.287], [3.995, 5.993, 4.602], [3.995, 3.995, 5.916], [5.993, 3.995, 7.231], [5.993, 5.993, 8.546], [3.995, 5.993, 9.861]]}, "structure_after_relaxing": {"cell_A": [[7.99, 0.0, 0.0], [0.0, 7.99, 0.0], [0.0, 0.0, 10.57]], "symbols": ["Si", "Si", "Si", "Si", "Si", "Si", "Si", "Si", "Si", "Si", "Si", "Si", "Si", "Si", "Si", "Si", "Si", "Si", "Si", "Si", "Si", "Ge", "Si", "Si", "Si", "Si", "Si", "Si", "Si", "Si", "Si", "Ge"], "positions_A": [[-0.0, 0.001, 0.66], [1.994, 0.004, 1.986], [1.994, 2.001, 3.303], [0.004, 2.001, 4.619], [0.025, 0.003, 5.92], [1.993, 0.003, 7.26], [1.997, 1.998, 8.588], [0.003, 2.002, 9.914], [0.003, 3.994, 0.666], [1.995, 3.991, 1.987], [1.998, 5.989, 3.297], [0.004, 5.99, 4.618], [0.001, 3.992, 5.94], [1.993, 3.992, 7.261], [1.972, 5.992, 8.567], [0.003, 5.988, 9.913], [3.995, 0.025, 0.68], [5.996, 0.004, 1.987], [5.996, 1.997, 3.309], [3.991, 2.001, 4.62], [3.97, -0.0, 5.926], [5.997, 0.004, 7.262], [5.993, 2.023, 8.609], [3.992, 2.002, 9.915], [3.992, 3.97, 0.686], [5.996, 3.991, 1.988], [5.992, 5.993, 3.303], [3.991, 5.99, 4.619], [3.994, 3.996, 5.946], [5.997, 3.992, 7.263], [6.018, 5.968, 8.588], [3.992, 5.988, 9.914]]}}, "second_layer": {"material": "Si0.75Ge0.25", "cell": "one special quasirandom structure of 32 atoms", "unstrained_a_by_Vegards_law_A": 5.486, "mean_strain_in_plane_percent": 2.99, "strain_along_growth_axis_percent": -2.48, "mean_tensile_stress_in_plane_GPa": 4.9, "mean_bond_lengths_A": {"Ge–Ge": 2.461, "Si–Ge": 2.42, "Si–Si": 2.387}, "band_gap_eV": {"HSE06": 0.543, "HSE06 with spin–orbit coupling": 0.537}, "HSE06_valleys_above_conduction_edge_eV": {"Δ": [0.5, 0.51, 0.0], "X": [0.58, 0.61, 0.18], "L": [0.82, 0.83, 0.82, 0.83], "Γ": [2.11]}, "splitting_of_top_two_valence_bands_from_its_parents_under_this_strain_eV": 0.35, "small_cells_own_highest_level_above_the_valence_edge_eV": -0.003, "structure_before_relaxing": {"cell_A": [[7.99, 0.0, 0.0], [0.0, 7.99, 0.0], [0.0, 0.0, 10.672]], "symbols": ["Si", "Si", "Si", "Ge", "Ge", "Si", "Si", "Si", "Si", "Si", "Si", "Si", "Ge", "Si", "Ge", "Si", "Si", "Si", "Si", "Si", "Ge", "Si", "Si", "Si", "Si", "Ge", "Ge", "Si", "Si", "Ge", "Si", "Si"], "positions_A": [[0.0, 0.0, 0.667], [1.998, 0.0, 2.001], [1.998, 1.998, 3.335], [0.0, 1.998, 4.669], [0.0, 0.0, 6.003], [1.998, 0.0, 7.337], [1.998, 1.998, 8.671], [0.0, 1.998, 10.005], [0.0, 3.995, 0.667], [1.998, 3.995, 2.001], [1.998, 5.993, 3.335], [0.0, 5.993, 4.669], [0.0, 3.995, 6.003], [1.998, 3.995, 7.337], [1.998, 5.993, 8.671], [0.0, 5.993, 10.005], [3.995, 0.0, 0.667], [5.993, 0.0, 2.001], [5.993, 1.998, 3.335], [3.995, 1.998, 4.669], [3.995, 0.0, 6.003], [5.993, 0.0, 7.337], [5.993, 1.998, 8.671], [3.995, 1.998, 10.005], [3.995, 3.995, 0.667], [5.993, 3.995, 2.001], [5.993, 5.993, 3.335], [3.995, 5.993, 4.669], [3.995, 3.995, 6.003], [5.993, 3.995, 7.337], [5.993, 5.993, 8.671], [3.995, 5.993, 10.005]]}, "structure_after_relaxing": {"cell_A": [[7.99, 0.0, 0.0], [0.0, 7.99, 0.0], [0.0, 0.0, 10.7]], "symbols": ["Si", "Si", "Si", "Ge", "Ge", "Si", "Si", "Si", "Si", "Si", "Si", "Si", "Ge", "Si", "Ge", "Si", "Si", "Si", "Si", "Si", "Ge", "Si", "Si", "Si", "Si", "Ge", "Ge", "Si", "Si", "Ge", "Si", "Si"], "positions_A": [[0.003, 0.008, 0.675], [2.005, -0.002, 1.995], [2.026, 1.997, 3.3], [0.003, 1.989, 4.633], [0.005, -0.02, 6.048], [2.002, 0.025, 7.387], [2.002, 1.996, 8.703], [0.01, 1.995, 10.03], [0.024, 3.989, 0.647], [2.001, 3.998, 1.987], [2.001, 5.994, 3.323], [0.032, 6.0, 4.662], [0.027, 4.014, 6.017], [2.026, 3.97, 7.365], [2.007, 5.994, 8.71], [-0.017, 5.996, 10.058], [3.992, 0.004, 0.67], [5.984, 0.025, 1.983], [5.963, 1.977, 3.327], [3.99, 2.015, 4.654], [3.99, 0.006, 6.025], [5.988, -0.003, 7.404], [5.99, 1.977, 8.728], [3.986, 1.99, 10.035], [3.971, 3.993, 0.643], [5.989, 3.968, 1.974], [5.988, 6.014, 3.351], [3.962, 5.975, 4.682], [3.969, 3.989, 5.997], [5.963, 3.999, 7.382], [5.986, 6.015, 8.737], [4.014, 6.0, 10.063]]}}, "superlattice_before_relaxing": {"cell_A": [[7.99, 0.0, 0.0], [0.0, 7.99, 0.0], [0.0, 0.0, 31.904]], "symbols": ["Si", "Si", "Si", "Si", "Si", "Si", "Si", "Si", "Si", "Si", "Si", "Si", "Si", "Si", "Si", "Si", "Si", "Si", "Si", "Si", "Si", "Ge", "Si", "Si", "Si", "Si", "Si", "Si", "Si", "Si", "Si", "Ge", "Si", "Si", "Si", "Si", "Si", "Si", "Si", "Si", "Si", "Si", "Si", "Si", "Si", "Si", "Si", "Si", "Si", "Si", "Si", "Ge", "Ge", "Si", "Si", "Si", "Si", "Si", "Si", "Si", "Ge", "Si", "Ge", "Si", "Si", "Si", "Si", "Si", "Ge", "Si", "Si", "Si", "Si", "Ge", "Ge", "Si", "Si", "Ge", "Si", "Si", "Si", "Si", "Si", "Ge", "Si", "Si", "Si", "Si", "Si", "Si", "Si", "Si", "Si", "Ge", "Ge", "Si"], "positions_A": [[7.99, 0.001, 0.66], [1.994, 0.004, 1.986], [1.994, 2.001, 3.303], [0.004, 2.001, 4.619], [0.025, 0.003, 5.92], [1.993, 0.003, 7.26], [1.997, 1.998, 8.588], [0.003, 2.002, 9.914], [0.003, 3.994, 0.666], [1.995, 3.991, 1.987], [1.998, 5.989, 3.297], [0.004, 5.99, 4.618], [0.001, 3.992, 5.94], [1.993, 3.992, 7.261], [1.972, 5.992, 8.567], [0.003, 5.988, 9.913], [3.995, 0.025, 0.68], [5.996, 0.004, 1.987], [5.996, 1.997, 3.309], [3.991, 2.001, 4.62], [3.97, 7.99, 5.926], [5.997, 0.004, 7.262], [5.993, 2.023, 8.609], [3.992, 2.002, 9.915], [3.992, 3.97, 0.686], [5.996, 3.991, 1.988], [5.992, 5.993, 3.303], [3.991, 5.99, 4.619], [3.994, 3.996, 5.946], [5.997, 3.992, 7.263], [6.018, 5.968, 8.588], [3.992, 5.988, 9.914], [7.99, 0.001, 11.229], [1.994, 0.004, 12.555], [1.994, 2.001, 13.873], [0.004, 2.001, 15.189], [0.003, 3.994, 11.235], [1.995, 3.991, 12.556], [1.998, 5.989, 13.866], [0.004, 5.99, 15.188], [3.995, 0.025, 11.25], [5.996, 0.004, 12.556], [5.996, 1.997, 13.879], [3.991, 2.001, 15.19], [3.992, 3.97, 11.256], [5.996, 3.991, 12.558], [5.992, 5.993, 13.873], [3.991, 5.99, 15.189], [0.003, 0.008, 16.529], [2.005, 7.988, 17.85], [2.026, 1.997, 19.154], [0.003, 1.989, 20.488], [0.005, 7.97, 21.902], [2.002, 0.025, 23.242], [2.002, 1.996, 24.557], [0.01, 1.995, 25.885], [0.024, 3.989, 16.502], [2.001, 3.998, 17.841], [2.001, 5.994, 19.177], [0.032, 6.0, 20.517], [0.027, 4.014, 21.872], [2.026, 3.97, 23.219], [2.007, 5.994, 24.565], [7.973, 5.996, 25.912], [3.992, 0.004, 16.524], [5.984, 0.025, 17.838], [5.963, 1.977, 19.181], [3.99, 2.015, 20.509], [3.99, 0.006, 21.88], [5.988, 7.987, 23.258], [5.99, 1.977, 24.583], [3.986, 1.99, 25.89], [3.971, 3.993, 16.497], [5.989, 3.968, 17.828], [5.988, 6.014, 19.205], [3.962, 5.975, 20.536], [3.969, 3.989, 21.852], [5.963, 3.999, 23.236], [5.986, 6.015, 24.592], [4.014, 6.0, 25.918], [0.003, 0.008, 27.229], [2.005, 7.988, 28.549], [2.026, 1.997, 29.854], [0.003, 1.989, 31.187], [0.024, 3.989, 27.201], [2.001, 3.998, 28.541], [2.001, 5.994, 29.877], [0.032, 6.0, 31.216], [3.992, 0.004, 27.224], [5.984, 0.025, 28.537], [5.963, 1.977, 29.881], [3.99, 2.015, 31.208], [3.971, 3.993, 27.197], [5.989, 3.968, 28.528], [5.988, 6.014, 29.905], [3.962, 5.975, 31.236]]}, "superlattice_after_relaxing": {"cell_A": [[7.99, 0.0, 0.0], [0.0, 7.99, 0.0], [0.0, 0.0, 31.904]], "symbols": ["Si", "Si", "Si", "Si", "Si", "Si", "Si", "Si", "Si", "Si", "Si", "Si", "Si", "Si", "Si", "Si", "Si", "Si", "Si", "Si", "Si", "Ge", "Si", "Si", "Si", "Si", "Si", "Si", "Si", "Si", "Si", "Ge", "Si", "Si", "Si", "Si", "Si", "Si", "Si", "Si", "Si", "Si", "Si", "Si", "Si", "Si", "Si", "Si", "Si", "Si", "Si", "Ge", "Ge", "Si", "Si", "Si", "Si", "Si", "Si", "Si", "Ge", "Si", "Ge", "Si", "Si", "Si", "Si", "Si", "Ge", "Si", "Si", "Si", "Si", "Ge", "Ge", "Si", "Si", "Ge", "Si", "Si", "Si", "Si", "Si", "Ge", "Si", "Si", "Si", "Si", "Si", "Si", "Si", "Si", "Si", "Ge", "Ge", "Si"], "positions_A": [[8.002, -0.024, 0.679], [2.004, -0.001, 1.991], [2.0, 2.005, 3.291], [0.002, 2.002, 4.598], [0.025, 0.005, 5.906], [1.993, 0.005, 7.252], [1.996, 1.999, 8.583], [0.003, 2.003, 9.91], [0.003, 4.017, 0.667], [2.004, 3.995, 1.969], [2.004, 5.984, 3.296], [0.003, 5.988, 4.608], [-0.001, 3.989, 5.929], [1.992, 3.99, 7.253], [1.971, 5.991, 8.56], [0.003, 5.987, 9.908], [3.984, 0.0, 0.653], [5.987, -0.007, 1.971], [5.99, 1.997, 3.285], [3.994, 2.002, 4.611], [3.971, 7.992, 5.92], [5.998, 0.004, 7.256], [5.994, 2.024, 8.605], [3.992, 2.003, 9.913], [3.993, 3.993, 0.64], [5.987, 4.001, 1.97], [5.986, 5.992, 3.298], [3.992, 5.987, 4.62], [3.996, 3.993, 5.942], [5.998, 3.99, 7.256], [6.018, 5.966, 8.581], [3.992, 5.987, 9.91], [7.987, 0.001, 11.221], [1.992, 0.004, 12.541], [1.99, 1.988, 13.868], [0.009, 1.991, 15.2], [0.005, 3.994, 11.234], [1.991, 3.992, 12.565], [1.994, 6.002, 13.865], [0.004, 6.0, 15.195], [3.998, 0.025, 11.245], [5.998, 0.005, 12.556], [5.999, 1.997, 13.884], [3.985, 1.993, 15.183], [3.99, 3.97, 11.26], [5.999, 3.99, 12.559], [5.995, 5.993, 13.872], [3.991, 5.998, 15.178], [0.002, 0.002, 16.531], [2.009, 7.986, 17.843], [2.028, 1.996, 19.15], [0.001, 1.989, 20.48], [0.004, 7.971, 21.904], [2.002, 0.026, 23.247], [2.002, 1.998, 24.565], [0.011, 1.996, 25.893], [0.031, 3.995, 16.498], [2.003, 4.0, 17.842], [2.004, 5.995, 19.177], [0.033, 6.001, 20.516], [0.027, 4.013, 21.872], [2.027, 3.969, 23.223], [2.007, 5.993, 24.573], [7.973, 5.995, 25.922], [3.992, -0.002, 16.506], [5.98, 0.018, 17.83], [5.96, 1.978, 19.168], [3.991, 2.016, 20.506], [3.991, 0.008, 21.884], [5.988, 7.988, 23.266], [5.989, 1.977, 24.592], [3.985, 1.991, 25.901], [3.963, 3.999, 16.483], [5.986, 3.976, 17.815], [5.985, 6.014, 19.207], [3.961, 5.975, 20.541], [3.969, 3.988, 21.854], [5.962, 3.999, 23.241], [5.985, 6.015, 24.601], [4.014, 6.001, 25.931], [0.005, 0.009, 27.234], [2.0, 7.989, 28.565], [2.022, 1.998, 29.872], [0.007, 1.992, 31.231], [0.024, 3.988, 27.215], [2.001, 3.997, 28.557], [1.997, 5.993, 29.893], [0.031, 5.997, 31.248], [3.99, 0.005, 27.24], [5.991, 0.028, 28.544], [5.97, 1.969, 29.901], [3.989, 1.991, 31.224], [3.972, 3.991, 27.212], [5.99, 3.966, 28.547], [5.994, 6.022, 29.915], [3.966, 5.997, 31.242]]}, "run_times": ["r²SCAN+rVV10 relaxation of a strained layer in VASP, 2 runs (32 atoms): 715 to 729 s each on 16 vCPUs (AMD EPYC, Intel Xeon).", "r²SCAN and HSE06 levels of a strained layer in VASP, 2 runs (32 atoms): 358 to 1,105 s each on 16 vCPUs (AMD EPYC, Intel Xeon).", "r²SCAN levels of a strained layer, without and with spin–orbit coupling, in VASP, 2 runs (32 atoms): 294 to 539 s each on 16 vCPUs (AMD EPYC, Intel Xeon).", "r²SCAN relaxation of the superlattice in VASP (96 atoms): 2,695 s on 60 vCPUs (AMD EPYC)."]}